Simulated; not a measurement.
{"formula": "YNiCu4", "space_group": "P-6m2", "property": "surface energy and work function", "of": {"face": "(1 0 -1 1)", "terminations": ["YCu2, with Ni at 0.98 Å beneath it as cut", "Cu, with Cu at 0.48 Å and Ni at 0.98 Å beneath it as cut"]}, "method": {"name": "r²SCAN on a slab", "program": "dft", "known_error": "In our r²SCAN tests, work functions were 0.2 eV too low on average and up to 0.7 (37 faces of 16 crystals), and five elements' mean surface energies within 21% of measurement; compounds' are untested."}, "notes": ["The slab has no spin, so any moment that Ni would take up at the face is left out.", "The surface stress is rough: in our test on one face of a metal, it went from 0.8 to 1.9 N/m with the mesh and the thickness.", "The cut breaks 27.5 Y–Cu (2.86 to 3.19 Å), 17.2 Cu–Cu (2.46 to 2.47 Å), 13.8 Ni–Cu (2.46 to 2.86 Å) and 3.4 Y–Ni (2.86 Å) bonds per nm², for the two new faces together.", "The slab's two sides differ, so its energy and stress are their means, and any pair of numbers is in the order of the terminations.", "The slab is bare and stoichiometric. A learned potential (PET-OMat) chose its cut and starting positions, from which r²SCAN relaxed it, with its middle held. A reconstruction may have been missed, and no other thickness was tried."], "values": {"mean_surface_energy_J_per_m2": 1.73, "work_function_eV": [3.4, 4.29], "mean_tensile_surface_stress_averaged_over_directions_N_per_m": 1.5, "outer_atoms_move_out_from_slab_middle_A": [{"Cu": -0.1, "Y": -0.16}, {"Cu": -0.07}]}, "structure": {"cell": {"a": 4.948, "c": 4.016}, "sites": [["Y", "1a", 0, 0, 0], ["Ni", "1c", "1/3", "2/3", 0], ["Cu", "1e", "2/3", "1/3", 0], ["Cu", "3k", 0.4991, 0.5009, 0.5]], "relaxed_in": "r²SCAN", "starting_structure": "a guess, made by putting other elements into another crystal's structure, and relaxing or resizing it with learned potentials", "slab": {"atoms": 30, "thickness_A": 14.7, "surface_cell": {"a": 4.95, "b": 6.37, "gamma": 67.2}}}, "ground_state": {"method": "r²SCAN", "program": "dft", "energy_above_hull_meV_per_atom": 0, "magnetic_order": "none"}, "notes_on_the_results": {"notes": ["Another cut of this face gives 1.72 J/m², as the mean of its two sides."]}, "run_times": {"this_property": ["The learned potential PET-OMat, first guess at the structure, which DFT may not use (6 atoms): 8 s on 4 vCPUs (AMD EPYC).", "The learned potential PET-OMat, screening and relaxations of candidate slabs, 3 runs (at most 112 atoms): from 44 s (1 face) to 3.7 min (12 faces) on 16 vCPUs, summing to 5.3 min.", "r²SCAN relaxation in a fixed cell, 4 runs (cell with vacuum): from 19 s (24 atoms, 64 k-points, 4 steps) to 2.5 min (60 atoms, 24 k-points, 4 steps) on 16 vCPUs (AMD EPYC), summing to 4.2 min.", "r²SCAN single point, 5 runs: from 22 s (24 atoms, 121 k-points, cell with vacuum) to 3.7 min (60 atoms, 54 k-points, cell with vacuum) on 16 vCPUs (AMD EPYC), summing to 7.1 min.", "r²SCAN single point, 3 runs (6 atoms): from 19 s (2,057 k-points) to 1.9 min (2,783 k-points) on 4 vCPUs (AMD EPYC), summing to 3.8 min.", "Together these used 4.7 vCPU-hours.", "These runs were for 4 cuts of its faces together."]}}